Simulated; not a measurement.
{"property": "capture of carriers at a defect's level", "host": "Hf₀.₅Zr₀.₅O₂ in hafnia's polar orthorhombic form, with Hf and Zr in alternate (001) planes", "formula": "HfZrO4", "space_group": "Pc", "defect": "La on a site of Hf next to an interstitial H", "symbol": "La_Hf–H_i", "level": "(0/-1)", "series": ["Capture at the levels of La_Hf–H_i in Hf₀.₅Zr₀.₅O₂ in hafnia's polar orthorhombic form, with Hf and Zr in alternate (001) planes", "Capture at the (0/-1) level of La_Hf in Hf₀.₅Zr₀.₅O₂ in hafnia's polar orthorhombic form, with Hf and Zr in alternate (001) planes, alone and with a neighbouring defect", "Capture at the (0/-1) level of H_i in Hf₀.₅Zr₀.₅O₂ in hafnia's polar orthorhombic form, with Hf and Zr in alternate (001) planes, alone and with a neighbouring defect"], "method": "Every value is calculated by DFT, and not measured, in our plane-wave PAW DFT code. Each is under its method's name: the screened hybrid HSE06; DD-r²SCAN, which is r²SCAN with a share of 1/ε∞ = 0.205 of unscreened exact exchange; the middle-range hybrid HISS; or plain r²SCAN, whose gap is too narrow. The cell has 144 sites, on r²SCAN's lattice, with one mean-value k-point and smooth cutoffs centred on 510 eV (HSE06 and HISS) and 540 eV (DD-r²SCAN and r²SCAN). Each charge's start came from a search of many sites, shapes and spins in r²SCAN and HSE06, on an earlier build. HSE06 relaxed those starts. To find two states that a downhill path joins, one charge's structure is then given the other charge and relaxed. Each method relaxed both states at those spins, and followed each along the line through the minima, with closed shells kept unpolarised. Lower electronic states were searched for at both minima's structures, and not at the other points. The points take a looser SCF tolerance than the default, which moved a test's energy by under 0.2 meV. Where the carrier leaves its orbital on the defect, the difference of the two curves is extended as a straight line. Levels have Kumagai and Oba's correction (Phys. Rev. B 89, 195205), and count from that method's own band edges. The ions beyond the cell are added, as a second vibration that a point charge displaces, to the relaxation energies, Huang–Rhys factors, light, barriers and cross-sections. Cross-sections follow Alkauskas, Yan and Van de Walle (Phys. Rev. B 90, 075202), on each method's anharmonic curves. All take HSE06's electron–phonon coupling with the bands within 26 meV of the edge, uncorrected for the cell's charge, and a point charge's Sommerfeld factor at HSE06's harmonic mean mass. That analysis is by our own code. There is no spin–orbit coupling, dispersion term, vibrational entropy or narrowing of the gap by vibrations.", "lab_check": {"result": "This kind missed most of the marks that were set before it was compared with measurements. Only its levels passed. The figures are HSE06's, mostly for Si, Ge and GaN, and no gate oxide or silicon nitride was checked.", "levels": "Passed in HSE06 and DD-r²SCAN, and missed in the other two. 55 of 57 were found, and missed by 0.13 eV on average (10% of the gap), and by up to 0.67. DD-r²SCAN's missed by 0.13, HISS's by 0.18 and r²SCAN's by 0.28. Differences within a host missed by 0.14 eV, which is 90% of their mean size, though those over 0.2 eV had the right sign in 93% of pairs. The only three in oxides (Ga₂O₃ and ZnO) were all about 0.4 eV too shallow (34 to 71% of their depth). HSE06's gaps of GaN and AlN are 8% too narrow, and the other hybrids' 5 to 16% too wide. Oxides' gaps may be further off.", "relaxation_energies": "Missed. 20 were too large by 0.17 eV on average (53% of the measured mean), as an offset and not a factor, and the other hybrids' were larger still. In GaN about 0.07 eV of that comes from how the measured ones are defined. Changes within a host were good to 28%, and those over 0.1 eV had the right sign in 96% of pairs. Ten phonon energies were 37% too low, largely as they leave out the ions beyond the cell.", "light": "Missed. All 16 energies were too low, by 0.45 eV on average (17%; DD-r²SCAN's missed by 12% and HISS's by 11%) and by up to 1.3 in ZnO, though changes over 0.2 eV within a host all had the right sign. Ten widths in GaN were within 11% on average, but their order was unreliable.", "cross_sections": "Missed badly. 30 of 44 got a value. The 16 that release under three times their relaxation energy were off by a median factor of 10, and by up to 10⁵. The other 14 were off by a median factor of about 6,000, and by up to 10¹⁰ or more, nearly all too low, as were all 7 at attractive centres.", "barriers": "Missed. The cross-sections' own had a value for only 11, which missed by 0.02 eV on average, or as much as their size. Of the 16 classical barriers on the curves, 8 were under 0.1 eV, and the rest were 0.12 to 2.3 eV. So a high barrier or a small cross-section here doesn't show that the real capture is slow."}, "known_error": "A random sample, of 69 levels of 25 defects, was repeated in HSE06 in a cell about twice as large, at one k-point. In gaps over 2 eV the levels moved by 0.3% of the gap on average, the relaxation energies by 1.5% of their mean and the barriers by 5% of theirs. In narrower gaps those were 1.3%, 7% and 27%, the last mostly in a few cases. Cross-sections typically moved under twofold, but at worst by over 10⁵ (in Ge). By the later, fuller set of those repeats, about one in nine distances between the minima, and one in seven Huang–Rhys factors, moved by 10% or more. Searching 26 crossings in all coordinates changed their barriers by about 20% of their mean, and lowered 5 by over 0.1 eV. In a small cell, VASP's HSE06 repeated 172 sums of the two relaxation energies to 0.3% of their mean in the wider gaps, and to 0.5% in the narrower. In one more it ended in another electronic state, and was 55% higher. A barrier that rests on an extended curve is rough. Searching 61 defects again, with three times the random moves, found a lower state at 7 of their 183 stable charges (4%).", "definitions": "Q is the mass-weighted distance along the straight line from the higher charge's minimum (x = 0) to the lower's (x = 1). A charge's relaxation energy is its energy at the other's structure above its own minimum. Its phonon energy is from the cell's curvature along Q about that minimum, and its Huang–Rhys factor counts the phonons in its relaxation. A barrier on the curves is the least classical energy at which the two states meet, with the carrier at its band's edge. Tunnelling or a crossing off the line can make a real activation energy far lower, and a repulsive centre's field adds to it. Marcus's is (released − λ)²/4λ, for the mean relaxation energy λ, where the two are within twofold. A capture is inverted if it releases more than the final charge's relaxation energy. Light's energies are vertical ones, between the level and that band's edge. They're given where they lie in the gap and both charges keep the carrier on the defect, and don't show that it glows. A width is at half height, for a Gaussian. It takes one vibration along the line for all those in the cell, and so is narrower than they would give wherever soft and stiff ones both take part. A cross-section is for direct capture by many phonons alone, into one final structure, and is the coefficient over √(3kT/m), with the density-of-states mass. It leaves out capture through excited or hydrogen-like states, other vibrations, Auger capture and light, so a real one can be far larger. The carrier is taken to be in its band, though many oxides trap holes by themselves. A host's atom between the sites, with an empty site beside it, has sometimes just swung aside by about 1 Å, with its bonds whole. A small v is a vacancy.", "notes_with_values_in_HSE06_unless_they_name_another_method": ["In this host HSE06 traps a hole with no defect, about 0.35 eV from its band's edge. So a defect binds one only by as much as its level is deeper than that.", "Some of these results are doubtful; see the notes after them."], "band_gap_eV": {"HSE06": 5.62, "DD-r²SCAN": 6.33, "HISS": 6.49, "r²SCAN": 4.47}, "level_above_valence_band_eV": {"HSE06": 5.32, "DD-r²SCAN": 5.7, "HISS": 6.06, "r²SCAN": 4.44}, "distance_between_the_minima_u½Å": {"HSE06": 2.08, "DD-r²SCAN": 2.1, "HISS": 2.06, "r²SCAN": 2.02}, "longest_move_of_an_atom_Å": {"HSE06": 0.48, "DD-r²SCAN": 0.48, "HISS": 0.45, "r²SCAN": 0.5}, "part_of_each_relaxation_energy_from_ions_beyond_the_cell_eV": 0.29, "states": [{"charge": 0, "net_spin_μB": 0, "structure_in_HSE06": "One La lies on a 7-fold site of Hf, with 8 O at 2.21 to 2.94 Å and 1 H at 2.90 Å. One H lies between the sites, with 1 O at 0.97 Å. Those two atoms are 2.90 Å apart.", "relaxation_energy_eV": {"HSE06": 1.25, "DD-r²SCAN": 1.33, "HISS": 1.31, "r²SCAN": 1.21}, "phonon_energy_meV": {"HSE06": 46, "DD-r²SCAN": 47, "HISS": 48, "r²SCAN": 46}, "Huang_Rhys_factor": {"HSE06": 24.0, "DD-r²SCAN": 26.0, "HISS": 25.0, "r²SCAN": 24.0}}, {"charge": -1, "net_spin_μB": 1, "structure_in_HSE06": "One La lies on a 7-fold site of Hf, with 8 O at 2.23 to 2.96 Å and 1 H at 2.47 Å. One H lies between the sites, with 1 O at 1.01 Å. Those two atoms are 2.47 Å apart.", "relaxation_is_a_rough_one_from_an_extended_curve_in": "HSE06, DD-r²SCAN, HISS and r²SCAN", "relaxation_energy_eV": {"HSE06": 0.99, "DD-r²SCAN": 1.01, "HISS": 0.92, "r²SCAN": 0.94}, "phonon_energy_meV": {"HSE06": 46, "DD-r²SCAN": 48, "HISS": 47, "r²SCAN": 45}, "Huang_Rhys_factor": {"HSE06": 19.0, "DD-r²SCAN": 19.0, "HISS": 17.0, "r²SCAN": 18.0}}], "electron_capture": {"reaction": "La_Hf–H_i(0) + e⁻ → La_Hf–H_i(-1)", "centre": "neutral", "energy_released_eV": {"HSE06": 0.3, "DD-r²SCAN": 0.63, "HISS": 0.43, "r²SCAN": 0.03}, "barrier_rests_on_an_extended_curve_in": "HSE06, DD-r²SCAN, HISS and r²SCAN", "barrier_on_the_curves_eV": {"DD-r²SCAN": 0.05}, "Marcus's_barrier_eV": {"HSE06": 0.15, "DD-r²SCAN": 0.06, "HISS": 0.11, "r²SCAN": 0.26}, "absorbed_light_that_frees_the_carrier_eV": {"HSE06": 1.55, "DD-r²SCAN": 1.95, "HISS": 1.74, "r²SCAN": 1.24}, "direct_multiphonon_cross_section_at_300_K_cm²": {"HSE06": 3.2e-16, "DD-r²SCAN": 1.1e-14, "HISS": 2.1e-15, "r²SCAN": 4.4e-18}, "its_range_among_the_hybrids_in_decades": 1.5, "in_HSE06": {"coupling_eV_per_u½Å": 0.062, "coupling_taken_at": "La_Hf–H_i(-1)", "Sommerfeld_factor_at_300_K": 1.0, "coefficient_at_300_K_cm³_per_s": 2.8e-09, "cross_section_cm²": {"150 K": 8.5e-17, "450 K": 7.4e-16}, "its_activation_energy_near_300_K_eV": 0.06}}, "hole_capture": {"reaction": "La_Hf–H_i(-1) + h⁺ → La_Hf–H_i(0)", "centre": "attractive", "energy_released_eV": {"HSE06": 5.32, "DD-r²SCAN": 5.7, "HISS": 6.06, "r²SCAN": 4.44}, "barrier_rests_on_an_extended_curve_in": "HSE06 and DD-r²SCAN", "barrier_on_the_curves_eV": {"HSE06": "over 2.5", "DD-r²SCAN": "over 2.5", "HISS": "over 2.5"}, "Marcus's_barrier_eV": {"HSE06": "over 2.5", "DD-r²SCAN": "over 2.5", "HISS": "over 2.5", "r²SCAN": "over 2.5"}, "emitted_light_eV": {"HSE06": 4.07, "DD-r²SCAN": 4.38, "HISS": 4.75, "r²SCAN": 3.23}, "its_width_at_0_K_eV": {"HSE06": 0.63, "DD-r²SCAN": 0.65, "HISS": 0.64, "r²SCAN": 0.65}, "doubts_on_the_cross_section": "In HSE06 the capture releases over three times its relaxation energy, where one vibration gives far too little, and other routes usually take over. An attractive centre often captures much faster through its hydrogen-like states.", "direct_multiphonon_cross_section_at_300_K_cm²": {"HSE06": "under 1e-24", "DD-r²SCAN": "under 1e-24", "HISS": "under 1e-24", "r²SCAN": "under 1e-24"}, "in_HSE06": {"coupling_eV_per_u½Å": 0.018, "coupling_taken_at": "La_Hf–H_i(-1)", "Sommerfeld_factor_at_300_K": 9.0}}, "agreement_between_methods": {"the_level_lies": {"in the gap's upper half": "HSE06, DD-r²SCAN, HISS and r²SCAN"}, "the_lower_barrier_on_the_curves_is": {"the electron's": "HSE06, DD-r²SCAN, HISS and r²SCAN"}, "the_electron's_capture_is": {"not inverted": "HSE06, DD-r²SCAN, HISS and r²SCAN"}, "the_hole's_capture_is": {"inverted": "HSE06, DD-r²SCAN, HISS and r²SCAN"}, "range_of_λ_among_the_hybrids_as_percent_of_its_mean": 5}, "atoms_in_HSE06": {"orbital_that_takes_the_carrier": "By Löwdin's projections at x = 0.5 and one k-point, which can make like atoms differ, it has 43% on Zr2 (mostly d), 7% on La1 (mostly d), 6% on Zr4 (mostly d) and 5% on Hf2 (mostly d), and 7% on the half of the atoms that is furthest from the defect.", "bonds_and_near_distances_that_change_most_Å_from_0_to_-1": ["La1–H1 2.895 → 2.472", "Zr1–H1 2.393 → 2.610", "Zr3–O9 2.283 → 2.119", "Zr2–O11 2.183 → 2.292", "O9–Zr2 2.139 → 2.200", "Zr1–O1 2.272 → 2.215"], "columns": "atom | place at x = 0, in Å from the defect's middle | move to x = 1, in Å | moments at x = 0 and 1, in μB | Bader charges likewise", "nearest_atoms": ["La1 | -1.42 -0.21 0.21 | 0.03 -0.01 0.03 | 0.00 0.08 | 2.19 2.14", "H1 | 1.42 0.21 -0.21 | -0.38 0.01 0.28 | 0.00 0.08 | 0.58 0.42", "O1 | 0.71 0.77 -0.56 | -0.04 0.08 -0.08 | 0.00 0.08 | -1.32 -1.31", "O2 | 2.43 -1.18 -1.10 | 0.02 -0.01 -0.01 | 0.00 0.01 | -1.40 -1.40", "O3 | 3.17 1.48 -0.52 | 0.01 0.01 -0.01 | 0.00 0.00 | -1.38 -1.38", "O4 | -2.21 1.66 -0.69 | -0.01 -0.03 -0.01 | 0.00 0.00 | -1.35 -1.36", "O5 | -2.78 -1.42 1.56 | -0.03 0.01 0.00 | 0.00 0.00 | -1.37 -1.37", "O6 | -0.66 0.79 2.24 | -0.03 -0.01 0.01 | 0.00 0.01 | -1.34 -1.35", "Zr1 | 1.05 -0.34 -2.51 | 0.02 0.02 0.03 | 0.00 0.02 | 2.72 2.72", "O7 | -2.99 -1.41 -1.17 | 0.01 0.01 0.00 | 0.00 0.00 | -1.38 -1.38", "Hf1 | 1.45 2.60 0.20 | 0.01 0.00 -0.01 | 0.00 0.02 | 2.77 2.76", "O8 | -0.10 -1.71 -1.19 | 0.01 0.02 0.01 | 0.00 0.01 | -1.39 -1.39", "O9 | 0.05 -1.67 1.51 | -0.10 -0.19 0.05 | 0.00 0.04 | -1.37 -1.39", "O10 | 2.64 -1.24 1.41 | 0.03 -0.07 0.01 | 0.00 0.03 | -1.39 -1.40", "Hf2 | 1.36 -2.62 0.16 | 0.00 0.04 0.01 | 0.00 0.07 | 2.77 2.74", "Zr2 | 1.05 -0.25 2.76 | -0.02 -0.05 -0.09 | 0.00 0.38 | 2.73 2.44", "Zr3 | -1.59 -2.67 2.75 | -0.01 -0.01 0.00 | 0.00 0.02 | 2.74 2.72", "Zr4 | -1.61 2.45 2.74 | 0.00 -0.01 0.01 | 0.00 0.02 | 2.73 2.71", "O11 | 0.52 0.70 4.65 | -0.02 0.02 0.00 | 0.00 0.01 | -1.37 -1.37"]}, "curves_in_HSE06": {"columns": "x | Q in u½Å | the cell's energy in eV above its own minimum, of La_Hf–H_i(0) | of La_Hf–H_i(-1). Brackets mark a point that the curve leaves out, as one charge's electrons are changing their state there or before it, and a dash one that wasn't obtained.", "points": ["-1.36 | -2.84 | 2.553 | (2.821)", "-1.00 | -2.08 | 1.388 | (1.680)", "-0.68 | -1.41 | 0.620 | (0.928)", "-0.38 | -0.80 | 0.184 | (0.504)", "0.00 | 0.00 | 0.000 | (0.322)", "0.25 | 0.52 | 0.062 | (0.314)", "0.50 | 1.04 | 0.234 | 0.193", "0.75 | 1.56 | 0.523 | 0.059", "1.00 | 2.08 | 0.967 | 0.000", "1.40 | 2.91 | 2.096 | 0.202", "1.68 | 3.50 | 3.215 | 0.610", "2.02 | 4.20 | 4.869 | 1.397", "2.38 | 4.95 | (6.903) | 2.600"]}, "host_crystal": {"primitive_cell_Å": ["0.0000 5.0511 0.0000", "-0.0077 0.0000 5.0781", "5.2654 0.0000 -0.0080"], "supercell_matrix": [[-2, 1, -1], [1, -2, -1], [-1, -2, 1]], "nearest_image_Å": 12.5, "means_over_directions_in_r²SCAN": {"optical_permittivity": 4.88, "static_permittivity": 23.6, "mean_longitudinal_optical_phonon_meV": 83}, "masses_of_one_band_and_valley_in_HSE06": {"electron": {"density_of_states": 1.8, "harmonic_mean": 1.8}, "hole": {"density_of_states": 2.5, "harmonic_mean": 1.7}}}, "notes_on_the_results": {"notes_with_values_in_HSE06_unless_they_name_another_method": ["La_Hf–H_i(-1) is never the lowest charge (a negative U), by at least 1.45 eV: 0 and -2 are equal at 3.86 eV from the valence band's edge."]}, "run_times": ["HSE06 relaxation and search for lower electronic states in our DFT code, 3 runs (145 atoms): 28 to 36 s each on one H100.", "HSE06 in our DFT code: both charges' relaxations, the points of both curves, and the searches for lower electronic states (145 atoms): 216 s on one H100.", "HSE06 relaxation of the perfect supercell, and band edges in the primitive cell, in our DFT code (144 atoms): 24 s on one H200.", "HSE06 electron–phonon couplings with the band edges in our DFT code (145 atoms): 102 s on one H100.", "DD-r²SCAN in our DFT code: both charges' relaxations, the points of both curves, and the searches for lower electronic states (145 atoms): 358 s on one H100.", "DD-r²SCAN relaxation of the perfect supercell, and band edges in the primitive cell, in our DFT code (144 atoms): 24 s on one H200.", "HISS in our DFT code: both charges' relaxations, the points of both curves, and the searches for lower electronic states (145 atoms): 280 s on one H100.", "HISS relaxation of the perfect supercell, and band edges in the primitive cell, in our DFT code (144 atoms): 34 s on one H200.", "r²SCAN in our DFT code: both charges' relaxations, the points of both curves, and the searches for lower electronic states (145 atoms): 1,135 s on 32 vCPUs (AMD EPYC 9755).", "r²SCAN relaxation of the perfect supercell, and band edges in the primitive cell, in our DFT code (144 atoms): 17 s on 32 vCPUs (AMD EPYC)."]}